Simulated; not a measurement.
{"formula": "PdCuAu14", "space_group": "P4/mmm", "property": "plasma frequency and Fermi velocity", "method": {"name": "r²SCAN", "program": "The DFT code and BoltzTraP2 26.3.1", "known_error": "In our tests on 28 metals, its plasma frequencies missed the measured ones by 13% in the median and were mostly too high, most of all in the magnets Fe and FeSn, at 1.7 and 2.6 times the measured."}, "notes": ["BoltzTraP2 interpolated the bands from 3332 irreducible k-points. The sums over the Fermi surface are at 300 K, without spin–orbit coupling. The plasma frequency is Drude's, unscreened. All electrons are taken to have one mean free path λ, which isn't calculated. Correlations that make electrons heavier are left out."], "values": {"plasma_frequency_eV": 7.2, "rms_fermi_velocity_1e5_m_per_s": 11.1, "resistivity_times_mean_free_path_1e-16_ohm_m2": 11.2, "lowest_plasma_frequency_eV": 7.19, "highest_plasma_frequency_eV": 7.23, "resistivity_times_mean_free_path_along_best_axis_1e-16_ohm_m2": 11.0, "resistivity_times_mean_free_path_along_worst_axis_1e-16_ohm_m2": 11.3}, "structure": {"cell": {"a": 5.772, "c": 8.183}, "sites": [["Pd", "1a", 0, 0, 0], ["Cu", "1c", 0.5, 0.5, 0], ["Au", "1b", 0, 0, 0.5], ["Au", "1d", 0.5, 0.5, 0.5], ["Au", "2e", 0, 0.5, 0.5], ["Au", "2f", 0, 0.5, 0], ["Au", "8r", 0.2521, 0.2521, 0.2427]], "relaxed_in": "r²SCAN", "starting_structure": "a calculated one from the Alexandria database"}, "ground_state": {"method": "r²SCAN", "program": "dft", "energy_above_hull_meV_per_atom": 6, "magnetic_order": "none"}, "notes_on_the_results": {"notes": ["The plasma frequency is 7.19 eV in the ab plane and 7.23 along c, with a root mean square of 7.20. On their own k-mesh, these sums have 0.27 states per eV and atom at the Fermi level.", "The resistivity times λ is 11.3 × 10⁻¹⁶ Ω m² in the ab plane and 11.0 along c, with a harmonic mean of 11.2."]}, "run_times": {"this_property": ["r²SCAN single point with band energies, 18 runs (16 atoms, 245 k-points): from 8 s (bands at 39 k-points) to 81 s (bands at 320 k-points) on 16 vCPUs, summing to 13 min.", "BoltzTraP2, band interpolation and Boltzmann transport, 5 runs (16 atoms, 9 bands): from 12 s (90 irreducible k-points) to 30 s (1,248 irreducible k-points) on 4 vCPUs (AMD EPYC), summing to 86 s.", "BoltzTraP2, band interpolation and Boltzmann transport (16 atoms, 9 bands, 3,332 irreducible k-points): 1.7 min on 32 vCPUs (AMD EPYC).", "Together these used 4.5 vCPU-hours."]}}